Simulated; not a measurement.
{"formula": "Hg2Tl6Sb", "space_group": "P-62m", "property": "plasma frequency and Fermi velocity", "method": {"name": "r²SCAN", "program": "The DFT code and BoltzTraP2 26.3.1", "known_error": "In our tests on 28 metals, its plasma frequencies missed the measured ones by 13% in the median and were mostly too high, most of all in the magnets Fe and FeSn, at 1.7 and 2.6 times the measured."}, "notes": ["BoltzTraP2 interpolated the bands from 176 irreducible k-points. The sums over the Fermi surface are at 300 K, without spin–orbit coupling. The plasma frequency is Drude's, unscreened. All electrons are taken to have one mean free path λ, which isn't calculated. Correlations that make electrons heavier are left out."], "structure": {"cell": {"a": 8.507, "c": 4.404}, "sites": [["Hg", "2c", "1/3", "2/3", 0], ["Tl", "3f", 0.266, 0, 0], ["Tl", "3g", 0.6005, 0, 0.5], ["Sb", "1b", 0, 0, 0.5]], "relaxed_in": "r²SCAN", "starting_structure": "a calculated one from the Alexandria database"}, "values": {"plasma_frequency_eV": 3.92, "rms_fermi_velocity_1e5_m_per_s": 8.07, "resistivity_times_mean_free_path_1e-16_ohm_m2": 27.1, "lowest_plasma_frequency_eV": 3.38, "highest_plasma_frequency_eV": 4.82, "resistivity_times_mean_free_path_along_best_axis_1e-16_ohm_m2": 18.4, "resistivity_times_mean_free_path_along_worst_axis_1e-16_ohm_m2": 35.4}, "ground_state": {"method": "r²SCAN", "program": "dft", "energy_above_hull_meV_per_atom": 9, "magnetic_order": "none"}, "notes_on_the_results": {"notes": ["The plasma frequency is 3.38 eV in the ab plane and 4.82 along c, with a root mean square of 3.92. On their own k-mesh, these sums have 0.28 states per eV and atom at the Fermi level.", "The resistivity times λ is 35.4 × 10⁻¹⁶ Ω m² in the ab plane and 18.4 along c, with a harmonic mean of 27.1."]}, "run_times": {"this_property": ["r²SCAN single point with band energies (9 atoms, 225 k-points, bands at 42 k-points): 34 s on 4 vCPUs (Intel Xeon).", "r²SCAN single point with band energies, 4 runs (9 atoms, 225 k-points): from 13 s (bands at 176 k-points) to 44 s (bands at 320 k-points) on 16 vCPUs (Intel Xeon), summing to 1.8 min.", "BoltzTraP2, band interpolation and Boltzmann transport, 3 runs (9 atoms, 6 bands): from 6 s (42 irreducible k-points) to 9 s (176 irreducible k-points) on 4 vCPUs (AMD EPYC), summing to 24 s.", "Together these used 32 vCPU-minutes."]}}